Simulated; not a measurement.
{"series": "exchange with a surface group, as the reaction changes (crystal: Si; face: (001)-2×1; cover of the other sites: H; at a surface Si atom)", "what_changes": "the reaction", "about": "These values are gathered from the members' own records, and the series may have further members that aren't given here. A pair of members is compared in the methods that have both. The methods disagree on it if two put it in opposite orders, each by more than any stated margin, and it's otherwise too close to tell if one is within that margin. Signs are counted likewise. A percentage is null where the mean size is within the margin. Agreement between methods doesn't show that they're right.", "quantities": [{"quantity": "the barrier from the lowest earlier minimum on the surface to the saddle, in eV", "methods_and_checks": [{"for": ["Ga(CH₃)₃(g) + H* → Ga(CH₃)₂* + CH₄(g)", "GeH₃SiH₃(g) + H* → GeH₃* + SiH₄(g)", "GeH₃SiH₃(g) + H* → SiH₃* + GeH₄(g)", "Si(SiH₃)₄(g) + H* → Si(SiH₃)₃* + SiH₄(g)", "SiH₃CH₃(g) + H* → SiH₂CH₃* + H₂(g)"], "about": "Plane-wave PAW DFT on slabs in VASP 6.6.1, with no zero-point terms. A learned potential proposed the structures, r²SCAN+rVV10 converged them, and any other method is a single point on those. This sort of step hasn't been checked against measurements. Where 17 of our saddles' energies from the gas were set against experiments, mostly for small molecules on silicon and metals, r²SCAN+rVV10 was off by 0.38 eV on average (70% of their mean size), and too low in 16. On the same structures the error was 0.30 eV (55%) in rev-vdW-DF2, 0.28 eV (51%) in RPBE. These checks, and any counts of repeated searches, are from calculations in our DFT code, another code. On our DFT code's structures for 81 cases, VASP's barriers and energies differed from that code's by a mean 0.016 eV in r²SCAN+rVV10 (1.4% of their mean size), by 0.009 eV or less in HSE06-D3(BJ) and RPBE (under 1%), and by 0.031 eV in rev-vdW-DF2 (3%). In the 38 quickest of 64 cases that were repeated whole, r²SCAN+rVV10's values differed by a median 0.013 eV (1%). But three of those searches ended with another path or site, and had values up to fourfold, or 1.5 eV, apart. RPBE has no dispersion term, so can put a state that dispersion binds, as it does a large adsorbed molecule, far too high. The methods' agreement is therefore also counted without it. A value “on a cluster” is a hybrid's on the slab, corrected to the named method on a cluster that is cut from it, and so isn't independent of that hybrid's."}, {"for": ["Si₂Cl₆(g) + H* → SiCl₃* + SiHCl₃(g)"], "about": "Plane-wave PAW DFT on slabs in VASP 6.6.1, with no zero-point terms. A learned potential proposed the structures, r²SCAN+rVV10 converged them, and any other method is a single point on those. This sort of step hasn't been checked against measurements. Where 17 of our saddles' energies from the gas were set against experiments, mostly for small molecules on silicon and metals, r²SCAN+rVV10 was off by 0.38 eV on average (70% of their mean size), and too low in 16. On the same structures the error was 0.30 eV (55%) in rev-vdW-DF2, 0.28 eV (51%) in RPBE. These checks, and any counts of repeated searches, are from calculations in our DFT code, another code. On our DFT code's structures for 81 cases, VASP's barriers and energies differed from that code's by a mean 0.016 eV in r²SCAN+rVV10 (1.4% of their mean size), by 0.009 eV or less in HSE06-D3(BJ) and RPBE (under 1%), and by 0.031 eV in rev-vdW-DF2 (3%). In the 38 quickest of 64 cases that were repeated whole, r²SCAN+rVV10's values differed by a median 0.013 eV (1%). But three of those searches ended with another path or site, and had values up to fourfold, or 1.5 eV, apart. RPBE has no dispersion term, so can put a state that dispersion binds, as it does a large adsorbed molecule, far too high. The methods' agreement is therefore also counted without it."}], "members": [{"member": "Ga(CH₃)₃(g) + H* → Ga(CH₃)₂* + CH₄(g)", "r²SCAN+rVV10": 1.03, "CCSD(T) on a cluster": 1.31, "HSE06-D3(BJ)": 1.09, "rev-vdW-DF2": 1.0, "RPBE": 1.18, "ωB97M-V on a cluster": 1.36}, {"member": "GeH₃SiH₃(g) + H* → GeH₃* + SiH₄(g)", "r²SCAN+rVV10": 1.56, "CCSD(T) on a cluster": 1.73, "HSE06-D3(BJ)": 1.66, "rev-vdW-DF2": 1.46, "RPBE": 1.28, "ωB97M-V on a cluster": 1.71}, {"member": "GeH₃SiH₃(g) + H* → SiH₃* + GeH₄(g)", "note": "Its own record lists a doubt.", "r²SCAN+rVV10": 2.05, "CCSD(T) on a cluster": 2.27, "HSE06-D3(BJ)": 2.09, "rev-vdW-DF2": 1.9, "RPBE": 1.61, "ωB97M-V on a cluster": 2.16}, {"member": "Si(SiH₃)₄(g) + H* → Si(SiH₃)₃* + SiH₄(g)", "r²SCAN+rVV10": 2.65, "CCSD(T) on a cluster": 2.9, "HSE06-D3(BJ)": 2.56, "rev-vdW-DF2": 2.51, "RPBE": 2.91, "ωB97M-V on a cluster": 2.81}, {"member": "SiH₃CH₃(g) + H* → SiH₂CH₃* + H₂(g)", "r²SCAN+rVV10": 2.43, "CCSD(T) on a cluster": 2.78, "HSE06-D3(BJ)": 2.4, "rev-vdW-DF2": 2.34, "RPBE": 2.62, "ωB97M-V on a cluster": 2.74}, {"member": "Si₂Cl₆(g) + H* → SiCl₃* + SiHCl₃(g)", "note": "No path was found."}], "agreement": {"margin": 0.03, "all methods but CCSD(T) on a cluster and RPBE and ωB97M-V on a cluster": {"on_each_member's_sign": {"agree": 5, "disagree": 0}, "on_each_pair's_order": {"agree": 10, "disagree": 0}}, "all methods": {"on_each_member's_sign": {"agree": 5, "disagree": 0}, "on_each_pair's_order": {"agree": 10, "disagree": 0}}, "HSE06-D3(BJ) against r²SCAN+rVV10": {"on_each_member's_sign": {"agree": 5, "disagree": 0}, "on_each_pair's_order": {"agree": 10, "disagree": 0}, "mean_difference": 0.016, "mean_absolute_difference_as_percent_of_the_mean_size": 3.3, "mean_absolute_difference_in_changes_between_members_as_percent_of_their_mean_size": 11.4}, "rev-vdW-DF2 against r²SCAN+rVV10": {"on_each_member's_sign": {"agree": 5, "disagree": 0}, "on_each_pair's_order": {"agree": 10, "disagree": 0}, "mean_difference": -0.102, "mean_absolute_difference_as_percent_of_the_mean_size": 5.2, "mean_absolute_difference_in_changes_between_members_as_percent_of_their_mean_size": 7.1}, "CCSD(T) on a cluster against r²SCAN+rVV10": {"on_each_member's_sign": {"agree": 5, "disagree": 0}, "on_each_pair's_order": {"agree": 10, "disagree": 0}, "mean_difference": 0.254, "mean_absolute_difference_as_percent_of_the_mean_size": 13.1, "mean_absolute_difference_in_changes_between_members_as_percent_of_their_mean_size": 10.2}, "RPBE against r²SCAN+rVV10": {"on_each_member's_sign": {"agree": 5, "disagree": 0}, "on_each_pair's_order": {"agree": 10, "disagree": 0}, "mean_difference": -0.024, "mean_absolute_difference_as_percent_of_the_mean_size": 13.6, "mean_absolute_difference_in_changes_between_members_as_percent_of_their_mean_size": 45.5}, "ωB97M-V on a cluster against r²SCAN+rVV10": {"on_each_member's_sign": {"agree": 5, "disagree": 0}, "on_each_pair's_order": {"agree": 10, "disagree": 0}, "mean_difference": 0.212, "mean_absolute_difference_as_percent_of_the_mean_size": 10.9, "mean_absolute_difference_in_changes_between_members_as_percent_of_their_mean_size": 14.6}}}, {"quantity": "the largest rise on the whole way from the reactants to the products, any desorption included, in eV", "methods_and_checks": [{"for": ["Ga(CH₃)₃(g) + H* → Ga(CH₃)₂* + CH₄(g)", "GeH₃SiH₃(g) + H* → GeH₃* + SiH₄(g)", "GeH₃SiH₃(g) + H* → SiH₃* + GeH₄(g)", "Si(SiH₃)₄(g) + H* → Si(SiH₃)₃* + SiH₄(g)", "SiH₃CH₃(g) + H* → SiH₂CH₃* + H₂(g)"], "about": "Plane-wave PAW DFT on slabs in VASP 6.6.1, with no zero-point terms. A learned potential proposed the structures, r²SCAN+rVV10 converged them, and any other method is a single point on those. This sort of step hasn't been checked against measurements. Where 17 of our saddles' energies from the gas were set against experiments, mostly for small molecules on silicon and metals, r²SCAN+rVV10 was off by 0.38 eV on average (70% of their mean size), and too low in 16. On the same structures the error was 0.30 eV (55%) in rev-vdW-DF2, 0.28 eV (51%) in RPBE. These checks, and any counts of repeated searches, are from calculations in our DFT code, another code. On our DFT code's structures for 81 cases, VASP's barriers and energies differed from that code's by a mean 0.016 eV in r²SCAN+rVV10 (1.4% of their mean size), by 0.009 eV or less in HSE06-D3(BJ) and RPBE (under 1%), and by 0.031 eV in rev-vdW-DF2 (3%). In the 38 quickest of 64 cases that were repeated whole, r²SCAN+rVV10's values differed by a median 0.013 eV (1%). But three of those searches ended with another path or site, and had values up to fourfold, or 1.5 eV, apart. RPBE has no dispersion term, so can put a state that dispersion binds, as it does a large adsorbed molecule, far too high. The methods' agreement is therefore also counted without it. A value “on a cluster” is a hybrid's on the slab, corrected to the named method on a cluster that is cut from it, and so isn't independent of that hybrid's."}, {"for": ["Si₂Cl₆(g) + H* → SiCl₃* + SiHCl₃(g)"], "about": "Plane-wave PAW DFT on slabs in VASP 6.6.1, with no zero-point terms. A learned potential proposed the structures, r²SCAN+rVV10 converged them, and any other method is a single point on those. This sort of step hasn't been checked against measurements. Where 17 of our saddles' energies from the gas were set against experiments, mostly for small molecules on silicon and metals, r²SCAN+rVV10 was off by 0.38 eV on average (70% of their mean size), and too low in 16. On the same structures the error was 0.30 eV (55%) in rev-vdW-DF2, 0.28 eV (51%) in RPBE. These checks, and any counts of repeated searches, are from calculations in our DFT code, another code. On our DFT code's structures for 81 cases, VASP's barriers and energies differed from that code's by a mean 0.016 eV in r²SCAN+rVV10 (1.4% of their mean size), by 0.009 eV or less in HSE06-D3(BJ) and RPBE (under 1%), and by 0.031 eV in rev-vdW-DF2 (3%). In the 38 quickest of 64 cases that were repeated whole, r²SCAN+rVV10's values differed by a median 0.013 eV (1%). But three of those searches ended with another path or site, and had values up to fourfold, or 1.5 eV, apart. RPBE has no dispersion term, so can put a state that dispersion binds, as it does a large adsorbed molecule, far too high. The methods' agreement is therefore also counted without it."}], "members": [{"member": "Ga(CH₃)₃(g) + H* → Ga(CH₃)₂* + CH₄(g)", "r²SCAN+rVV10": 1.03, "CCSD(T) on a cluster": 1.31, "HSE06-D3(BJ)": 1.09, "rev-vdW-DF2": 1.0, "RPBE": 1.44, "ωB97M-V on a cluster": 1.36}, {"member": "GeH₃SiH₃(g) + H* → GeH₃* + SiH₄(g)", "r²SCAN+rVV10": 1.56, "CCSD(T) on a cluster": 1.73, "HSE06-D3(BJ)": 1.66, "rev-vdW-DF2": 1.46, "RPBE": 1.65, "ωB97M-V on a cluster": 1.71}, {"member": "GeH₃SiH₃(g) + H* → SiH₃* + GeH₄(g)", "note": "Its own record lists a doubt.", "r²SCAN+rVV10": 2.05, "CCSD(T) on a cluster": 2.27, "HSE06-D3(BJ)": 2.09, "rev-vdW-DF2": 1.9, "RPBE": 1.97, "ωB97M-V on a cluster": 2.16}, {"member": "Si(SiH₃)₄(g) + H* → Si(SiH₃)₃* + SiH₄(g)", "r²SCAN+rVV10": 2.65, "CCSD(T) on a cluster": 2.9, "HSE06-D3(BJ)": 2.56, "rev-vdW-DF2": 2.51, "RPBE": 3.36, "ωB97M-V on a cluster": 2.81}, {"member": "SiH₃CH₃(g) + H* → SiH₂CH₃* + H₂(g)", "r²SCAN+rVV10": 2.43, "CCSD(T) on a cluster": 2.78, "HSE06-D3(BJ)": 2.4, "rev-vdW-DF2": 2.34, "RPBE": 2.81, "ωB97M-V on a cluster": 2.74}, {"member": "Si₂Cl₆(g) + H* → SiCl₃* + SiHCl₃(g)", "note": "No path was found."}], "agreement": {"margin": 0.03, "all methods but CCSD(T) on a cluster and RPBE and ωB97M-V on a cluster": {"on_each_member's_sign": {"agree": 5, "disagree": 0}, "on_each_pair's_order": {"agree": 10, "disagree": 0}}, "all methods": {"on_each_member's_sign": {"agree": 5, "disagree": 0}, "on_each_pair's_order": {"agree": 10, "disagree": 0}}, "HSE06-D3(BJ) against r²SCAN+rVV10": {"on_each_member's_sign": {"agree": 5, "disagree": 0}, "on_each_pair's_order": {"agree": 10, "disagree": 0}, "mean_difference": 0.016, "mean_absolute_difference_as_percent_of_the_mean_size": 3.3, "mean_absolute_difference_in_changes_between_members_as_percent_of_their_mean_size": 11.4}, "rev-vdW-DF2 against r²SCAN+rVV10": {"on_each_member's_sign": {"agree": 5, "disagree": 0}, "on_each_pair's_order": {"agree": 10, "disagree": 0}, "mean_difference": -0.102, "mean_absolute_difference_as_percent_of_the_mean_size": 5.2, "mean_absolute_difference_in_changes_between_members_as_percent_of_their_mean_size": 7.1}, "CCSD(T) on a cluster against r²SCAN+rVV10": {"on_each_member's_sign": {"agree": 5, "disagree": 0}, "on_each_pair's_order": {"agree": 10, "disagree": 0}, "mean_difference": 0.254, "mean_absolute_difference_as_percent_of_the_mean_size": 13.1, "mean_absolute_difference_in_changes_between_members_as_percent_of_their_mean_size": 10.2}, "RPBE against r²SCAN+rVV10": {"on_each_member's_sign": {"agree": 5, "disagree": 0}, "on_each_pair's_order": {"agree": 10, "disagree": 0}, "mean_difference": 0.302, "mean_absolute_difference_as_percent_of_the_mean_size": 17.2, "mean_absolute_difference_in_changes_between_members_as_percent_of_their_mean_size": 46.2}, "ωB97M-V on a cluster against r²SCAN+rVV10": {"on_each_member's_sign": {"agree": 5, "disagree": 0}, "on_each_pair's_order": {"agree": 10, "disagree": 0}, "mean_difference": 0.212, "mean_absolute_difference_as_percent_of_the_mean_size": 10.9, "mean_absolute_difference_in_changes_between_members_as_percent_of_their_mean_size": 14.6}}}, {"quantity": "the saddle's energy from the gas, in eV", "methods_and_checks": [{"for": ["Ga(CH₃)₃(g) + H* → Ga(CH₃)₂* + CH₄(g)", "GeH₃SiH₃(g) + H* → GeH₃* + SiH₄(g)", "GeH₃SiH₃(g) + H* → SiH₃* + GeH₄(g)", "Si(SiH₃)₄(g) + H* → Si(SiH₃)₃* + SiH₄(g)", "SiH₃CH₃(g) + H* → SiH₂CH₃* + H₂(g)"], "about": "Plane-wave PAW DFT on slabs in VASP 6.6.1, with no zero-point terms. A learned potential proposed the structures, r²SCAN+rVV10 converged them, and any other method is a single point on those. This sort of step hasn't been checked against measurements. Where 17 of our saddles' energies from the gas were set against experiments, mostly for small molecules on silicon and metals, r²SCAN+rVV10 was off by 0.38 eV on average (70% of their mean size), and too low in 16. On the same structures the error was 0.30 eV (55%) in rev-vdW-DF2, 0.28 eV (51%) in RPBE. These checks, and any counts of repeated searches, are from calculations in our DFT code, another code. On our DFT code's structures for 81 cases, VASP's barriers and energies differed from that code's by a mean 0.016 eV in r²SCAN+rVV10 (1.4% of their mean size), by 0.009 eV or less in HSE06-D3(BJ) and RPBE (under 1%), and by 0.031 eV in rev-vdW-DF2 (3%). In the 38 quickest of 64 cases that were repeated whole, r²SCAN+rVV10's values differed by a median 0.013 eV (1%). But three of those searches ended with another path or site, and had values up to fourfold, or 1.5 eV, apart. RPBE has no dispersion term, so can put a state that dispersion binds, as it does a large adsorbed molecule, far too high. The methods' agreement is therefore also counted without it. A value “on a cluster” is a hybrid's on the slab, corrected to the named method on a cluster that is cut from it, and so isn't independent of that hybrid's."}, {"for": ["Si₂Cl₆(g) + H* → SiCl₃* + SiHCl₃(g)"], "about": "Plane-wave PAW DFT on slabs in VASP 6.6.1, with no zero-point terms. A learned potential proposed the structures, r²SCAN+rVV10 converged them, and any other method is a single point on those. This sort of step hasn't been checked against measurements. Where 17 of our saddles' energies from the gas were set against experiments, mostly for small molecules on silicon and metals, r²SCAN+rVV10 was off by 0.38 eV on average (70% of their mean size), and too low in 16. On the same structures the error was 0.30 eV (55%) in rev-vdW-DF2, 0.28 eV (51%) in RPBE. These checks, and any counts of repeated searches, are from calculations in our DFT code, another code. On our DFT code's structures for 81 cases, VASP's barriers and energies differed from that code's by a mean 0.016 eV in r²SCAN+rVV10 (1.4% of their mean size), by 0.009 eV or less in HSE06-D3(BJ) and RPBE (under 1%), and by 0.031 eV in rev-vdW-DF2 (3%). In the 38 quickest of 64 cases that were repeated whole, r²SCAN+rVV10's values differed by a median 0.013 eV (1%). But three of those searches ended with another path or site, and had values up to fourfold, or 1.5 eV, apart. RPBE has no dispersion term, so can put a state that dispersion binds, as it does a large adsorbed molecule, far too high. The methods' agreement is therefore also counted without it."}], "members": [{"member": "Ga(CH₃)₃(g) + H* → Ga(CH₃)₂* + CH₄(g)", "r²SCAN+rVV10": 0.58, "CCSD(T) on a cluster": 0.8, "HSE06-D3(BJ)": 0.54, "rev-vdW-DF2": 0.56, "RPBE": 1.44, "ωB97M-V on a cluster": 0.87}, {"member": "GeH₃SiH₃(g) + H* → GeH₃* + SiH₄(g)", "r²SCAN+rVV10": 1.2, "CCSD(T) on a cluster": 1.24, "HSE06-D3(BJ)": 1.13, "rev-vdW-DF2": 1.08, "RPBE": 1.65, "ωB97M-V on a cluster": 1.21}, {"member": "GeH₃SiH₃(g) + H* → SiH₃* + GeH₄(g)", "note": "Its own record lists a doubt.", "r²SCAN+rVV10": 1.69, "CCSD(T) on a cluster": 1.77, "HSE06-D3(BJ)": 1.56, "rev-vdW-DF2": 1.52, "RPBE": 1.97, "ωB97M-V on a cluster": 1.66}, {"member": "Si(SiH₃)₄(g) + H* → Si(SiH₃)₃* + SiH₄(g)", "r²SCAN+rVV10": 2.12, "CCSD(T) on a cluster": 2.19, "HSE06-D3(BJ)": 1.78, "rev-vdW-DF2": 1.91, "RPBE": 3.36, "ωB97M-V on a cluster": 2.07}, {"member": "SiH₃CH₃(g) + H* → SiH₂CH₃* + H₂(g)", "r²SCAN+rVV10": 2.2, "CCSD(T) on a cluster": 2.46, "HSE06-D3(BJ)": 2.06, "rev-vdW-DF2": 2.08, "RPBE": 2.81, "ωB97M-V on a cluster": 2.43}, {"member": "Si₂Cl₆(g) + H* → SiCl₃* + SiHCl₃(g)", "note": "No path was found."}], "agreement": {"margin": 0.03, "all methods but CCSD(T) on a cluster and RPBE and ωB97M-V on a cluster": {"on_each_member's_sign": {"agree": 5, "disagree": 0}, "on_each_pair's_order": {"agree": 10, "disagree": 0}}, "all methods": {"on_each_member's_sign": {"agree": 5, "disagree": 0}, "on_each_pair's_order": {"agree": 9, "disagree": 1}}, "HSE06-D3(BJ) against r²SCAN+rVV10": {"on_each_member's_sign": {"agree": 5, "disagree": 0}, "on_each_pair's_order": {"agree": 10, "disagree": 0}, "mean_difference": -0.144, "mean_absolute_difference_as_percent_of_the_mean_size": 9.2, "mean_absolute_difference_in_changes_between_members_as_percent_of_their_mean_size": 16.1}, "rev-vdW-DF2 against r²SCAN+rVV10": {"on_each_member's_sign": {"agree": 5, "disagree": 0}, "on_each_pair's_order": {"agree": 10, "disagree": 0}, "mean_difference": -0.128, "mean_absolute_difference_as_percent_of_the_mean_size": 8.2, "mean_absolute_difference_in_changes_between_members_as_percent_of_their_mean_size": 10.3}, "CCSD(T) on a cluster against r²SCAN+rVV10": {"on_each_member's_sign": {"agree": 5, "disagree": 0}, "on_each_pair's_order": {"agree": 10, "disagree": 0}, "mean_difference": 0.134, "mean_absolute_difference_as_percent_of_the_mean_size": 8.6, "mean_absolute_difference_in_changes_between_members_as_percent_of_their_mean_size": 14.2}, "RPBE against r²SCAN+rVV10": {"on_each_member's_sign": {"agree": 5, "disagree": 0}, "on_each_pair's_order": {"agree": 9, "disagree": 1}, "mean_difference": 0.688, "mean_absolute_difference_as_percent_of_the_mean_size": 44.2, "mean_absolute_difference_in_changes_between_members_as_percent_of_their_mean_size": 56.0}, "ωB97M-V on a cluster against r²SCAN+rVV10": {"on_each_member's_sign": {"agree": 5, "disagree": 0}, "on_each_pair's_order": {"agree": 10, "disagree": 0}, "mean_difference": 0.09, "mean_absolute_difference_as_percent_of_the_mean_size": 7.8, "mean_absolute_difference_in_changes_between_members_as_percent_of_their_mean_size": 22.6}}}, {"quantity": "the adsorption energy, in eV", "methods_and_checks": [{"for": ["Ga(CH₃)₃(g) + H* → Ga(CH₃)₂* + CH₄(g)", "GeH₃SiH₃(g) + H* → GeH₃* + SiH₄(g)", "GeH₃SiH₃(g) + H* → SiH₃* + GeH₄(g)", "Si(SiH₃)₄(g) + H* → Si(SiH₃)₃* + SiH₄(g)", "SiH₃CH₃(g) + H* → SiH₂CH₃* + H₂(g)"], "about": "Plane-wave PAW DFT on slabs in VASP 6.6.1, with no zero-point terms. A learned potential proposed the structures, r²SCAN+rVV10 converged them, and any other method is a single point on those. This sort of step hasn't been checked against measurements. Where 17 of our saddles' energies from the gas were set against experiments, mostly for small molecules on silicon and metals, r²SCAN+rVV10 was off by 0.38 eV on average (70% of their mean size), and too low in 16. On the same structures the error was 0.30 eV (55%) in rev-vdW-DF2, 0.28 eV (51%) in RPBE. These checks, and any counts of repeated searches, are from calculations in our DFT code, another code. On our DFT code's structures for 81 cases, VASP's barriers and energies differed from that code's by a mean 0.016 eV in r²SCAN+rVV10 (1.4% of their mean size), by 0.009 eV or less in HSE06-D3(BJ) and RPBE (under 1%), and by 0.031 eV in rev-vdW-DF2 (3%). In the 38 quickest of 64 cases that were repeated whole, r²SCAN+rVV10's values differed by a median 0.013 eV (1%). But three of those searches ended with another path or site, and had values up to fourfold, or 1.5 eV, apart. RPBE has no dispersion term, so can put a state that dispersion binds, as it does a large adsorbed molecule, far too high. The methods' agreement is therefore also counted without it. A value “on a cluster” is a hybrid's on the slab, corrected to the named method on a cluster that is cut from it, and so isn't independent of that hybrid's."}, {"for": ["Si₂Cl₆(g) + H* → SiCl₃* + SiHCl₃(g)"], "about": "Plane-wave PAW DFT on slabs in VASP 6.6.1, with no zero-point terms. A learned potential proposed the structures, r²SCAN+rVV10 converged them, and any other method is a single point on those. This sort of step hasn't been checked against measurements. Where 17 of our saddles' energies from the gas were set against experiments, mostly for small molecules on silicon and metals, r²SCAN+rVV10 was off by 0.38 eV on average (70% of their mean size), and too low in 16. On the same structures the error was 0.30 eV (55%) in rev-vdW-DF2, 0.28 eV (51%) in RPBE. These checks, and any counts of repeated searches, are from calculations in our DFT code, another code. On our DFT code's structures for 81 cases, VASP's barriers and energies differed from that code's by a mean 0.016 eV in r²SCAN+rVV10 (1.4% of their mean size), by 0.009 eV or less in HSE06-D3(BJ) and RPBE (under 1%), and by 0.031 eV in rev-vdW-DF2 (3%). In the 38 quickest of 64 cases that were repeated whole, r²SCAN+rVV10's values differed by a median 0.013 eV (1%). But three of those searches ended with another path or site, and had values up to fourfold, or 1.5 eV, apart. RPBE has no dispersion term, so can put a state that dispersion binds, as it does a large adsorbed molecule, far too high. The methods' agreement is therefore also counted without it."}], "members": [{"member": "Ga(CH₃)₃(g) + H* → Ga(CH₃)₂* + CH₄(g)", "r²SCAN+rVV10": -0.45, "CCSD(T) on a cluster": -0.51, "HSE06-D3(BJ)": -0.54, "rev-vdW-DF2": -0.44, "RPBE": 0.26, "ωB97M-V on a cluster": -0.49}, {"member": "GeH₃SiH₃(g) + H* → GeH₃* + SiH₄(g)", "r²SCAN+rVV10": -0.36, "CCSD(T) on a cluster": -0.49, "HSE06-D3(BJ)": -0.53, "rev-vdW-DF2": -0.38, "RPBE": 0.37, "ωB97M-V on a cluster": -0.5}, {"member": "GeH₃SiH₃(g) + H* → SiH₃* + GeH₄(g)", "note": "Its own record lists a doubt.", "r²SCAN+rVV10": -0.36, "CCSD(T) on a cluster": -0.5, "HSE06-D3(BJ)": -0.53, "rev-vdW-DF2": -0.38, "RPBE": 0.36, "ωB97M-V on a cluster": -0.5}, {"member": "Si(SiH₃)₄(g) + H* → Si(SiH₃)₃* + SiH₄(g)", "r²SCAN+rVV10": -0.53, "CCSD(T) on a cluster": -0.71, "HSE06-D3(BJ)": -0.78, "rev-vdW-DF2": -0.6, "RPBE": 0.45, "ωB97M-V on a cluster": -0.73}, {"member": "SiH₃CH₃(g) + H* → SiH₂CH₃* + H₂(g)", "r²SCAN+rVV10": -0.23, "CCSD(T) on a cluster": -0.31, "HSE06-D3(BJ)": -0.34, "rev-vdW-DF2": -0.26, "RPBE": 0.19, "ωB97M-V on a cluster": -0.31}, {"member": "Si₂Cl₆(g) + H* → SiCl₃* + SiHCl₃(g)", "r²SCAN+rVV10": -0.48, "HSE06-D3(BJ)": -0.69, "rev-vdW-DF2": -0.51, "RPBE": 0.55}], "agreement": {"margin": 0.03, "all methods but CCSD(T) on a cluster and RPBE and ωB97M-V on a cluster": {"on_each_member's_sign": {"agree": 6, "disagree": 0}, "on_each_pair's_order": {"agree": 11, "disagree": 0, "too_close_to_tell": 4}}, "all methods": {"on_each_member's_sign": {"agree": 0, "disagree": 6}, "on_each_pair's_order": {"agree": 1, "disagree": 11, "too_close_to_tell": 3}}, "HSE06-D3(BJ) against r²SCAN+rVV10": {"on_each_member's_sign": {"agree": 6, "disagree": 0}, "on_each_pair's_order": {"agree": 11, "disagree": 0, "too_close_to_tell": 4}, "mean_difference": -0.167, "mean_absolute_difference_as_percent_of_the_mean_size": 41.5, "mean_absolute_difference_in_changes_between_members_as_percent_of_their_mean_size": 56.4}, "rev-vdW-DF2 against r²SCAN+rVV10": {"on_each_member's_sign": {"agree": 6, "disagree": 0}, "on_each_pair's_order": {"agree": 13, "disagree": 0, "too_close_to_tell": 2}, "mean_difference": -0.0267, "mean_absolute_difference_as_percent_of_the_mean_size": 7.5, "mean_absolute_difference_in_changes_between_members_as_percent_of_their_mean_size": 22.6}, "RPBE against r²SCAN+rVV10": {"on_each_member's_sign": {"agree": 0, "disagree": 6}, "on_each_pair's_order": {"agree": 3, "disagree": 10, "too_close_to_tell": 2}, "mean_difference": 0.765, "mean_absolute_difference_as_percent_of_the_mean_size": 190.5, "mean_absolute_difference_in_changes_between_members_as_percent_of_their_mean_size": 198.5}, "CCSD(T) on a cluster against r²SCAN+rVV10": {"on_each_member's_sign": {"agree": 5, "disagree": 0}, "on_each_pair's_order": {"agree": 7, "disagree": 0, "too_close_to_tell": 3}, "mean_difference": -0.118, "mean_absolute_difference_as_percent_of_the_mean_size": 30.6, "mean_absolute_difference_in_changes_between_members_as_percent_of_their_mean_size": 43.5}, "ωB97M-V on a cluster against r²SCAN+rVV10": {"on_each_member's_sign": {"agree": 5, "disagree": 0}, "on_each_pair's_order": {"agree": 7, "disagree": 0, "too_close_to_tell": 3}, "mean_difference": -0.12, "mean_absolute_difference_as_percent_of_the_mean_size": 31.1, "mean_absolute_difference_in_changes_between_members_as_percent_of_their_mean_size": 55.1}}}, {"quantity": "the reaction energy, in eV", "methods_and_checks": [{"for": ["Ga(CH₃)₃(g) + H* → Ga(CH₃)₂* + CH₄(g)", "GeH₃SiH₃(g) + H* → GeH₃* + SiH₄(g)", "GeH₃SiH₃(g) + H* → SiH₃* + GeH₄(g)", "Si(SiH₃)₄(g) + H* → Si(SiH₃)₃* + SiH₄(g)", "SiH₃CH₃(g) + H* → SiH₂CH₃* + H₂(g)"], "about": "Plane-wave PAW DFT on slabs in VASP 6.6.1, with no zero-point terms. A learned potential proposed the structures, r²SCAN+rVV10 converged them, and any other method is a single point on those. This sort of step hasn't been checked against measurements. Where 17 of our saddles' energies from the gas were set against experiments, mostly for small molecules on silicon and metals, r²SCAN+rVV10 was off by 0.38 eV on average (70% of their mean size), and too low in 16. On the same structures the error was 0.30 eV (55%) in rev-vdW-DF2, 0.28 eV (51%) in RPBE. These checks, and any counts of repeated searches, are from calculations in our DFT code, another code. On our DFT code's structures for 81 cases, VASP's barriers and energies differed from that code's by a mean 0.016 eV in r²SCAN+rVV10 (1.4% of their mean size), by 0.009 eV or less in HSE06-D3(BJ) and RPBE (under 1%), and by 0.031 eV in rev-vdW-DF2 (3%). In the 38 quickest of 64 cases that were repeated whole, r²SCAN+rVV10's values differed by a median 0.013 eV (1%). But three of those searches ended with another path or site, and had values up to fourfold, or 1.5 eV, apart. RPBE has no dispersion term, so can put a state that dispersion binds, as it does a large adsorbed molecule, far too high. The methods' agreement is therefore also counted without it. A value “on a cluster” is a hybrid's on the slab, corrected to the named method on a cluster that is cut from it, and so isn't independent of that hybrid's."}, {"for": ["Si₂Cl₆(g) + H* → SiCl₃* + SiHCl₃(g)"], "about": "Plane-wave PAW DFT on slabs in VASP 6.6.1, with no zero-point terms. A learned potential proposed the structures, r²SCAN+rVV10 converged them, and any other method is a single point on those. This sort of step hasn't been checked against measurements. Where 17 of our saddles' energies from the gas were set against experiments, mostly for small molecules on silicon and metals, r²SCAN+rVV10 was off by 0.38 eV on average (70% of their mean size), and too low in 16. On the same structures the error was 0.30 eV (55%) in rev-vdW-DF2, 0.28 eV (51%) in RPBE. These checks, and any counts of repeated searches, are from calculations in our DFT code, another code. On our DFT code's structures for 81 cases, VASP's barriers and energies differed from that code's by a mean 0.016 eV in r²SCAN+rVV10 (1.4% of their mean size), by 0.009 eV or less in HSE06-D3(BJ) and RPBE (under 1%), and by 0.031 eV in rev-vdW-DF2 (3%). In the 38 quickest of 64 cases that were repeated whole, r²SCAN+rVV10's values differed by a median 0.013 eV (1%). But three of those searches ended with another path or site, and had values up to fourfold, or 1.5 eV, apart. RPBE has no dispersion term, so can put a state that dispersion binds, as it does a large adsorbed molecule, far too high. The methods' agreement is therefore also counted without it."}], "members": [{"member": "Ga(CH₃)₃(g) + H* → Ga(CH₃)₂* + CH₄(g)", "r²SCAN+rVV10": -0.94, "CCSD(T) on a cluster": -0.96, "HSE06-D3(BJ)": -1.07, "rev-vdW-DF2": -0.95, "RPBE": -0.62, "ωB97M-V on a cluster": -0.92}, {"member": "GeH₃SiH₃(g) + H* → GeH₃* + SiH₄(g)", "r²SCAN+rVV10": -0.29, "CCSD(T) on a cluster": -0.4, "HSE06-D3(BJ)": -0.39, "rev-vdW-DF2": -0.32, "RPBE": -0.09, "ωB97M-V on a cluster": -0.37}, {"member": "GeH₃SiH₃(g) + H* → SiH₃* + GeH₄(g)", "note": "Its own record lists a doubt.", "r²SCAN+rVV10": -0.15, "CCSD(T) on a cluster": -0.24, "HSE06-D3(BJ)": -0.27, "rev-vdW-DF2": -0.2, "RPBE": 0.02, "ωB97M-V on a cluster": -0.2}, {"member": "Si(SiH₃)₄(g) + H* → Si(SiH₃)₃* + SiH₄(g)", "r²SCAN+rVV10": -0.54, "CCSD(T) on a cluster": -0.81, "HSE06-D3(BJ)": -0.82, "rev-vdW-DF2": -0.63, "RPBE": 0.35, "ωB97M-V on a cluster": -0.79}, {"member": "SiH₃CH₃(g) + H* → SiH₂CH₃* + H₂(g)", "r²SCAN+rVV10": -0.2, "CCSD(T) on a cluster": -0.2, "HSE06-D3(BJ)": -0.31, "rev-vdW-DF2": -0.28, "RPBE": 0.15, "ωB97M-V on a cluster": -0.15}, {"member": "Si₂Cl₆(g) + H* → SiCl₃* + SiHCl₃(g)", "r²SCAN+rVV10": -0.5, "HSE06-D3(BJ)": -0.67, "rev-vdW-DF2": -0.52, "RPBE": -0.05}], "agreement": {"margin": 0.03, "all methods but CCSD(T) on a cluster and RPBE and ωB97M-V on a cluster": {"on_each_member's_sign": {"agree": 6, "disagree": 0}, "on_each_pair's_order": {"agree": 15, "disagree": 0}}, "all methods": {"on_each_member's_sign": {"agree": 3, "disagree": 2, "too_close_to_tell": 1}, "on_each_pair's_order": {"agree": 9, "disagree": 6}}, "HSE06-D3(BJ) against r²SCAN+rVV10": {"on_each_member's_sign": {"agree": 6, "disagree": 0}, "on_each_pair's_order": {"agree": 15, "disagree": 0}, "mean_difference": -0.152, "mean_absolute_difference_as_percent_of_the_mean_size": 34.7, "mean_absolute_difference_in_changes_between_members_as_percent_of_their_mean_size": 21.0}, "rev-vdW-DF2 against r²SCAN+rVV10": {"on_each_member's_sign": {"agree": 6, "disagree": 0}, "on_each_pair's_order": {"agree": 15, "disagree": 0}, "mean_difference": -0.0467, "mean_absolute_difference_as_percent_of_the_mean_size": 10.7, "mean_absolute_difference_in_changes_between_members_as_percent_of_their_mean_size": 11.6}, "RPBE against r²SCAN+rVV10": {"on_each_member's_sign": {"agree": 3, "disagree": 2, "too_close_to_tell": 1}, "on_each_pair's_order": {"agree": 9, "disagree": 6}, "mean_difference": 0.397, "mean_absolute_difference_as_percent_of_the_mean_size": 90.8, "mean_absolute_difference_in_changes_between_members_as_percent_of_their_mean_size": 84.6}, "CCSD(T) on a cluster against r²SCAN+rVV10": {"on_each_member's_sign": {"agree": 5, "disagree": 0}, "on_each_pair's_order": {"agree": 9, "disagree": 1}, "mean_difference": -0.098, "mean_absolute_difference_as_percent_of_the_mean_size": 23.1, "mean_absolute_difference_in_changes_between_members_as_percent_of_their_mean_size": 32.8}, "ωB97M-V on a cluster against r²SCAN+rVV10": {"on_each_member's_sign": {"agree": 5, "disagree": 0}, "on_each_pair's_order": {"agree": 9, "disagree": 1}, "mean_difference": -0.062, "mean_absolute_difference_as_percent_of_the_mean_size": 21.2, "mean_absolute_difference_in_changes_between_members_as_percent_of_their_mean_size": 36.5}}}]}